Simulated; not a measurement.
{"property": "capture of carriers at a defect's level", "host": "wurtzite AlN", "formula": "AlN", "space_group": "P6_3mc", "defect": "Ti on a site of Al next to Zn on a site of Al", "symbol": "Ti_Al–Zn_Al", "level": "(0/-1)", "series": ["Capture at the levels of Ti_Al–Zn_Al in wurtzite AlN", "Capture at the (0/-1) level of Ti_Al in wurtzite AlN, alone and with a neighbouring defect", "Capture at the (0/-1) level of Zn_Al in wurtzite AlN, alone and with a neighbouring defect"], "method": "Every value is calculated by DFT, and not measured, in our plane-wave PAW DFT code. Each is under its method's name: the screened hybrid HSE06; DD-r²SCAN, which is r²SCAN with a share of 1/ε∞ = 0.236 of unscreened exact exchange; the middle-range hybrid HISS; or plain r²SCAN, whose gap is too narrow. The cell has 160 sites, on r²SCAN's lattice, with one mean-value k-point and smooth cutoffs centred on 480 eV (HSE06 and HISS) and 510 eV (DD-r²SCAN and r²SCAN). Each charge's start came from a search of many sites, shapes and spins in r²SCAN and HSE06, on an earlier build. HSE06 relaxed those starts. To find two states that a downhill path joins, one charge's structure is then given the other charge and relaxed. Each method relaxed both states at those spins, and followed each along the line through the minima, with closed shells kept unpolarised. Lower electronic states were searched for at both minima's structures, and not at the other points. The points take a looser SCF tolerance than the default, which moved a test's energy by under 0.2 meV. Where the carrier leaves its orbital on the defect, the difference of the two curves is extended as a straight line. Levels have Kumagai and Oba's correction (Phys. Rev. B 89, 195205), and count from that method's own band edges. The ions beyond the cell are added, as a second vibration that a point charge displaces, to the relaxation energies, Huang–Rhys factors, light, barriers and cross-sections. Cross-sections follow Alkauskas, Yan and Van de Walle (Phys. Rev. B 90, 075202), on each method's anharmonic curves. All take HSE06's electron–phonon coupling with the bands within 26 meV of the edge, uncorrected for the cell's charge, and a point charge's Sommerfeld factor at HSE06's harmonic mean mass. That analysis is by our own code. There is no spin–orbit coupling, dispersion term, vibrational entropy or narrowing of the gap by vibrations.", "lab_check": {"result": "This kind missed most of the marks that were set before it was compared with measurements. Only its levels passed. The figures are HSE06's, mostly for Si, Ge and GaN, and no gate oxide or silicon nitride was checked.", "levels": "Passed in HSE06 and DD-r²SCAN, and missed in the other two. 55 of 57 were found, and missed by 0.13 eV on average (10% of the gap), and by up to 0.67. DD-r²SCAN's missed by 0.13, HISS's by 0.18 and r²SCAN's by 0.28. Differences within a host missed by 0.14 eV, which is 90% of their mean size, though those over 0.2 eV had the right sign in 93% of pairs. The only three in oxides (Ga₂O₃ and ZnO) were all about 0.4 eV too shallow (34 to 71% of their depth). HSE06's gaps of GaN and AlN are 8% too narrow, and the other hybrids' 5 to 16% too wide. Oxides' gaps may be further off.", "relaxation_energies": "Missed. 20 were too large by 0.17 eV on average (53% of the measured mean), as an offset and not a factor, and the other hybrids' were larger still. In GaN about 0.07 eV of that comes from how the measured ones are defined. Changes within a host were good to 28%, and those over 0.1 eV had the right sign in 96% of pairs. Ten phonon energies were 37% too low, largely as they leave out the ions beyond the cell.", "light": "Missed. All 16 energies were too low, by 0.45 eV on average (17%; DD-r²SCAN's missed by 12% and HISS's by 11%) and by up to 1.3 in ZnO, though changes over 0.2 eV within a host all had the right sign. Ten widths in GaN were within 11% on average, but their order was unreliable.", "cross_sections": "Missed badly. 30 of 44 got a value. The 16 that release under three times their relaxation energy were off by a median factor of 10, and by up to 10⁵. The other 14 were off by a median factor of about 6,000, and by up to 10¹⁰ or more, nearly all too low, as were all 7 at attractive centres.", "barriers": "Missed. The cross-sections' own had a value for only 11, which missed by 0.02 eV on average, or as much as their size. Of the 16 classical barriers on the curves, 8 were under 0.1 eV, and the rest were 0.12 to 2.3 eV. So a high barrier or a small cross-section here doesn't show that the real capture is slow."}, "known_error": "A random sample, of 69 levels of 25 defects, was repeated in HSE06 in a cell about twice as large, at one k-point. In gaps over 2 eV the levels moved by 0.3% of the gap on average, the relaxation energies by 1.5% of their mean and the barriers by 5% of theirs. In narrower gaps those were 1.3%, 7% and 27%, the last mostly in a few cases. Cross-sections typically moved under twofold, but at worst by over 10⁵ (in Ge). By the later, fuller set of those repeats, about one in nine distances between the minima, and one in seven Huang–Rhys factors, moved by 10% or more. Searching 26 crossings in all coordinates changed their barriers by about 20% of their mean, and lowered 5 by over 0.1 eV. In a small cell, VASP's HSE06 repeated 172 sums of the two relaxation energies to 0.3% of their mean in the wider gaps, and to 0.5% in the narrower. In one more it ended in another electronic state, and was 55% higher. A barrier that rests on an extended curve is rough. Searching 61 defects again, with three times the random moves, found a lower state at 7 of their 183 stable charges (4%).", "definitions": "Q is the mass-weighted distance along the straight line from the higher charge's minimum (x = 0) to the lower's (x = 1). A charge's relaxation energy is its energy at the other's structure above its own minimum. Its phonon energy is from the cell's curvature along Q about that minimum, and its Huang–Rhys factor counts the phonons in its relaxation. A barrier on the curves is the least classical energy at which the two states meet, with the carrier at its band's edge. Tunnelling or a crossing off the line can make a real activation energy far lower, and a repulsive centre's field adds to it. Marcus's is (released − λ)²/4λ, for the mean relaxation energy λ, where the two are within twofold. A capture is inverted if it releases more than the final charge's relaxation energy. Light's energies are vertical ones, between the level and that band's edge. They're given where they lie in the gap and both charges keep the carrier on the defect, and don't show that it glows. A width is at half height, for a Gaussian. It takes one vibration along the line for all those in the cell, and so is narrower than they would give wherever soft and stiff ones both take part. A cross-section is for direct capture by many phonons alone, into one final structure, and is the coefficient over √(3kT/m), with the density-of-states mass. It leaves out capture through excited or hydrogen-like states, other vibrations, Auger capture and light, so a real one can be far larger. The carrier is taken to be in its band, though many oxides trap holes by themselves. A host's atom between the sites, with an empty site beside it, has sometimes just swung aside by about 1 Å, with its bonds whole. A small v is a vacancy.", "notes_with_values_in_HSE06_unless_they_name_another_method": ["Some of these results are doubtful; see the notes after them."], "band_gap_eV": {"HSE06": 5.59, "DD-r²SCAN": 6.65, "HISS": 6.62, "r²SCAN": 4.91}, "level_above_valence_band_eV": {"HSE06": 4.06, "DD-r²SCAN": 4.44, "HISS": 4.21, "r²SCAN": 3.73}, "distance_between_the_minima_u½Å": {"HSE06": 1.21, "DD-r²SCAN": 1.23, "HISS": 1.22, "r²SCAN": 1.23}, "longest_move_of_an_atom_Å": {"HSE06": 0.11, "DD-r²SCAN": 0.11, "HISS": 0.11, "r²SCAN": 0.12}, "part_of_each_relaxation_energy_from_ions_beyond_the_cell_eV": 0.2, "states": [{"charge": 0, "net_spin_μB": 0, "structure_in_HSE06": "One Zn lies on a 4-fold site of Al, with 4 N at 1.99 to 2.09 Å. One Ti lies on a 4-fold site of Al, with 4 N at 1.85 to 1.94 Å. Those two atoms are 3.07 Å apart.", "relaxation_energy_eV": {"HSE06": 0.86, "DD-r²SCAN": 0.91, "HISS": 0.95, "r²SCAN": 0.8}, "phonon_energy_meV": {"HSE06": 65, "DD-r²SCAN": 66, "HISS": 69, "r²SCAN": 61}, "Huang_Rhys_factor": {"HSE06": 12.0, "DD-r²SCAN": 13.0, "HISS": 13.0, "r²SCAN": 12.0}}, {"charge": -1, "net_spin_μB": 1, "structure_in_HSE06": "One Zn lies on a 4-fold site of Al, with 4 N at 2.00 to 2.05 Å. One Ti lies on a 4-fold site of Al, with 4 N at 1.90 to 2.10 Å. Those two atoms are 2.94 Å apart.", "relaxation_energy_eV": {"HSE06": 0.85, "DD-r²SCAN": 0.91, "HISS": 0.96, "r²SCAN": 0.78}, "phonon_energy_meV": {"HSE06": 59, "DD-r²SCAN": 60, "HISS": 63, "r²SCAN": 56}, "Huang_Rhys_factor": {"HSE06": 13.0, "DD-r²SCAN": 14.0, "HISS": 14.0, "r²SCAN": 12.0}}], "electron_capture": {"reaction": "Ti_Al–Zn_Al(0) + e⁻ → Ti_Al–Zn_Al(-1)", "centre": "neutral", "energy_released_eV": {"HSE06": 1.53, "DD-r²SCAN": 2.21, "HISS": 2.41, "r²SCAN": 1.18}, "barrier_on_the_curves_eV": {"r²SCAN": 0.05}, "Marcus's_barrier_eV": {"HSE06": 0.13, "DD-r²SCAN": 0.46, "HISS": 0.56, "r²SCAN": 0.05}, "emitted_light_eV": {"HSE06": 0.68, "DD-r²SCAN": 1.3, "HISS": 1.45, "r²SCAN": 0.39}, "its_width_at_0_K_eV": {"DD-r²SCAN": 0.61, "HISS": 0.64}, "absorbed_light_that_frees_the_carrier_eV": {"HSE06": 2.39, "DD-r²SCAN": 3.12, "HISS": 3.36, "r²SCAN": 1.97}, "doubts_on_the_cross_section": "The coupling along the line is very weak, as it is where symmetry forbids it, so other vibrations, or a band just past the edge, may carry the capture. With the coupling at Ti_Al–Zn_Al(0) instead, HSE06 gives 3.1e-21 cm².", "direct_multiphonon_cross_section_at_300_K_cm²": {"HSE06": 3.4e-20, "DD-r²SCAN": 1.7e-22, "HISS": 5.3e-23, "r²SCAN": 1.7e-19}, "its_range_among_the_hybrids_in_decades": 2.8, "in_HSE06": {"coupling_eV_per_u½Å": 0.0005, "coupling_taken_at": "Ti_Al–Zn_Al(-1)", "Sommerfeld_factor_at_300_K": 1.0, "coefficient_at_300_K_cm³_per_s": 7.2e-13, "cross_section_cm²": {"150 K": 3.9e-20, "450 K": 3.7e-20}, "its_activation_energy_near_300_K_eV": 0.0}}, "hole_capture": {"reaction": "Ti_Al–Zn_Al(-1) + h⁺ → Ti_Al–Zn_Al(0)", "centre": "attractive", "energy_released_eV": {"HSE06": 4.06, "DD-r²SCAN": 4.44, "HISS": 4.21, "r²SCAN": 3.73}, "barrier_on_the_curves_eV": {"HSE06": "over 2.5", "DD-r²SCAN": "over 2.5", "HISS": "over 2.5", "r²SCAN": "over 2.5"}, "Marcus's_barrier_eV": {"HSE06": "over 2.5", "DD-r²SCAN": "over 2.5", "HISS": "over 2.5", "r²SCAN": "over 2.5"}, "emitted_light_eV": {"HSE06": 3.2, "DD-r²SCAN": 3.53, "HISS": 3.25, "r²SCAN": 2.93}, "its_width_at_0_K_eV": {"HSE06": 0.58, "DD-r²SCAN": 0.59, "HISS": 0.61, "r²SCAN": 0.55}, "absorbed_light_that_frees_the_carrier_eV": {"HSE06": 4.91, "DD-r²SCAN": 5.35, "HISS": 5.16, "r²SCAN": 4.51}, "doubts_on_the_cross_section": "In HSE06 the capture releases over three times its relaxation energy, where one vibration gives far too little, and other routes usually take over. An attractive centre often captures much faster through its hydrogen-like states.", "direct_multiphonon_cross_section_at_300_K_cm²": {"HSE06": "under 1e-24", "DD-r²SCAN": "under 1e-24", "HISS": "under 1e-24", "r²SCAN": "under 1e-24"}, "in_HSE06": {"coupling_eV_per_u½Å": 0.0063, "coupling_taken_at": "Ti_Al–Zn_Al(0)", "Sommerfeld_factor_at_300_K": 16.0}}, "agreement_between_methods": {"the_level_lies": {"in the gap's upper half": "HSE06, DD-r²SCAN, HISS and r²SCAN"}, "the_lower_barrier_on_the_curves_is": {"the electron's": "HSE06, DD-r²SCAN, HISS and r²SCAN"}, "the_electron's_capture_is": {"inverted": "HSE06, DD-r²SCAN, HISS and r²SCAN"}, "the_hole's_capture_is": {"inverted": "HSE06, DD-r²SCAN, HISS and r²SCAN"}, "range_of_λ_among_the_hybrids_as_percent_of_its_mean": 11}, "atoms_in_HSE06": {"orbital_that_takes_the_carrier": "By Löwdin's projections at x = 0.5 and one k-point, which can make like atoms differ, it has 83% on Ti1 (mostly d), and 0% on the half of the atoms that is furthest from the defect.", "bonds_and_near_distances_that_change_most_Å_from_0_to_-1": ["N4–Ti1 1.940 → 2.096", "N3–Ti1 1.923 → 2.018", "N2–Ti1 1.922 → 2.014", "N3–Al3 1.906 → 1.855", "Al2–N2 1.906 → 1.855", "Al1–N3 1.935 → 1.884"], "columns": "atom | place at x = 0, in Å from the defect's middle | move to x = 1, in Å | moments at x = 0 and 1, in μB | Bader charges likewise", "nearest_atoms": ["Zn1 | 0.78 0.45 -1.24 | 0.01 0.01 0.04 | 0.00 0.01 | 1.11 1.10", "Ti1 | -0.78 -0.45 1.24 | 0.04 0.02 -0.10 | 0.00 0.83 | 2.11 1.83", "N1 | 0.79 0.45 0.85 | 0.09 0.06 -0.01 | 0.00 0.00 | -2.02 -2.11", "N2 | -2.37 0.47 0.69 | -0.09 0.03 -0.03 | 0.00 0.02 | -2.23 -2.34", "N3 | -0.78 -2.29 0.69 | -0.02 -0.10 -0.03 | 0.00 0.02 | -2.23 -2.34", "N4 | -0.80 -0.46 3.18 | 0.01 0.01 0.06 | 0.00 0.03 | -2.23 -2.35", "N5 | 2.42 -0.52 -1.82 | 0.00 0.00 -0.01 | 0.00 0.00 | -2.31 -2.32", "N6 | 0.77 2.36 -1.82 | 0.00 0.01 0.00 | 0.00 0.00 | -2.31 -2.32", "N7 | -0.89 -0.52 -1.80 | 0.00 0.00 0.04 | 0.00 0.00 | -2.32 -2.32", "Al1 | -0.79 -2.27 -1.25 | -0.01 -0.02 0.02 | 0.00 0.01 | 2.48 2.48", "Al2 | -3.93 -0.46 1.29 | 0.00 0.01 0.00 | 0.00 0.01 | 2.48 2.48", "Al3 | -2.36 -3.17 1.28 | 0.01 -0.01 0.00 | 0.00 0.01 | 2.48 2.48"]}, "curves_in_HSE06": {"columns": "x | Q in u½Å | the cell's energy in eV above its own minimum, of Ti_Al–Zn_Al(0) | of Ti_Al–Zn_Al(-1). Brackets mark a point that the curve leaves out, as one charge's electrons are changing their state there or before it, and a dash one that wasn't obtained.", "points": ["-1.73 | -2.09 | 2.621 | –", "-1.30 | -1.57 | 1.419 | (3.659)", "-0.88 | -1.06 | 0.618 | 2.412", "-0.45 | -0.54 | 0.153 | 1.402", "0.00 | 0.00 | 0.000 | 0.654", "0.25 | 0.30 | 0.044 | 0.362", "0.50 | 0.60 | 0.173 | 0.159", "0.75 | 0.91 | 0.380 | 0.039", "1.00 | 1.21 | 0.660 | 0.000", "1.47 | 1.78 | 1.364 | 0.133", "2.01 | 2.43 | 2.414 | 0.588", "2.57 | 3.11 | 3.772 | 1.386", "3.18 | 3.85 | 5.491 | 2.585"]}, "repeats": {"HSE06_in_72_sites_at_one_k_point": {"level_above_valence_band_eV": 4.09, "distance_u½Å": 1.17, "relaxation_energies_eV": [0.86, 0.86], "barriers_eV": {"electron": 0.13, "hole": "over 2.5"}, "sum_of_that_cell's_own_two_relaxation_energies_at_those_structures_eV": {"HSE06 in our DFT code": 1.196, "HSE06 in VASP 6.6.1, at 600 eV": 1.192}}}, "host_crystal": {"primitive_cell_Å": ["3.1071 0.0000 0.0000", "-1.5536 2.6908 0.0000", "0.0000 0.0000 4.9789"], "supercell_matrix": [[-4, 0, 0], [1, -2, 2], [2, 5, 0]], "nearest_image_Å": 12.4, "means_over_directions_in_r²SCAN": {"optical_permittivity": 4.24, "static_permittivity": 8.23, "mean_longitudinal_optical_phonon_meV": 113}, "masses_of_one_band_and_valley_in_HSE06": {"electron": {"density_of_states": 0.3, "harmonic_mean": 0.3}, "hole": {"density_of_states": 1.6, "harmonic_mean": 0.64}}}, "notes_on_the_results": {"notes_with_values_in_HSE06_unless_they_name_another_method": ["This Ti_Al–Zn_Al(0) lies 0.03 eV above the lowest that was found at that charge. The level between the two charges' lowest states is at 4.09 eV from the valence band's edge."]}, "run_times": ["HSE06 relaxation and search for lower electronic states in our DFT code, 3 runs (160 atoms): 22 to 27 s each on one H100.", "HSE06 in our DFT code: both charges' relaxations, the points of both curves, and the searches for lower electronic states, 2 runs (72 to 160 atoms): 78 to 139 s each on one H100.", "HSE06 relaxation of the perfect supercell, and band edges in the primitive cell, in our DFT code, 2 runs (72 to 160 atoms): 11 to 16 s each on one H200.", "HSE06 electron–phonon couplings with the band edges in our DFT code (160 atoms): 98 s on one H100.", "DD-r²SCAN in our DFT code: both charges' relaxations, the points of both curves, and the searches for lower electronic states (160 atoms): 251 s on one H100.", "DD-r²SCAN relaxation of the perfect supercell, and band edges in the primitive cell, in our DFT code (160 atoms): 17 s on one H200.", "HISS in our DFT code: both charges' relaxations, the points of both curves, and the searches for lower electronic states (160 atoms): 248 s on one H100.", "HISS relaxation of the perfect supercell, and band edges in the primitive cell, in our DFT code (160 atoms): 34 s on one H200.", "r²SCAN in our DFT code: both charges' relaxations, the points of both curves, and the searches for lower electronic states (160 atoms): 561 s on 32 vCPUs (AMD EPYC 9755).", "r²SCAN relaxation of the perfect supercell, and band edges in the primitive cell, in our DFT code (160 atoms): 12 s on one H200."]}